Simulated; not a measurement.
{"formula": "Zr3SiO8", "space_group": "I-42m", "property": "point defect", "of": {"defect": "F on O's site", "site": ["O", "8i", 0.1893, 0.1893, 0.1613]}, "method": {"name": "r²SCAN supercell at one k-point, searched from several starting structures in PBEsol, corrected for its size, and set against HSE06's band edges", "program": "VASP 6.6.1, with our DFT code for the band edges and the permittivity, and pydefect 0.10.1 for the correction", "known_error": "Twenty donors' levels were 0.15 eV from measured ones on average, but the seven deeper than 0.1 eV were 0.4 off and the worst 1.4; formation energies were 0.5 eV off for Schottky and Frenkel pairs, nearly all in halides, and a like calculation of neutral oxygen vacancies was 0.8 eV off."}, "notes": ["Charges from +1 to −1 were calculated, in a supercell of 96 atoms whose images lie 9.9 Å apart. There, at one mean-value k-point, away from Γ, VASP relaxed nine defect structures with PBEsol, and then, with r²SCAN, the best at each charge that the defect held. A relaxation stops, often at its first step in the second functional, once it is predicted to gain under 4 meV more in the first or 8 meV in the second, and that gain is counted. One that runs out of steps may have up to 50 meV left. The size correction (after Kumagai and Oba) uses a static permittivity of 16 to 24 by axis. Of two sites it is on the one that is lowest at a charge of +1, by 0.25 eV in PBEsol. Its other charges were started only there, and on another site its levels may differ.", "The remaining notes are on the crystal's structure and ground state.", "The gap in r²SCAN is typically 20 to 30% too narrow, by our tests."], "caution": "Some of these results are doubtful; see the notes after them.", "structure": {"cell": {"a": 4.966, "c": 10.455}, "sites": [["Zr", "2a", 0, 0, 0], ["Zr", "4d", 0, 0.5, 0.25], ["Si", "2b", 0, 0, 0.5], ["O", "8i", 0.1893, 0.1893, 0.1613], ["O", "8i", 0.201, 0.201, 0.4161]], "relaxed_in": "r²SCAN", "starting_structure": "a calculated one from the Open Quantum Materials Database"}, "values": {"host_band_gap_eV": 5.66, "stable_charges": [1, 0], "further_charges_may_be_stable": true, "transition_levels": [{"charges": "+1/0", "above_valence_band_eV": 4.8, "below_conduction_band_eV": 0.85, "kind": "electron localised at the defect"}], "formation_energy_with_fermi_level_at_valence_band_top_eV": {"+1": -3.71, "0": 1.09}, "formation_energy_with_fermi_level_in_mid_gap_eV": -0.88, "growth_for_these_energies": {"favours_the_defect": "most", "chemical_potentials_from_elements_at_0_K_eV": {"F": -4.57, "O": -4.64}, "in_equilibrium_with": ["the phases into which the crystal would decompose, in its place", "solid ZrF₄ from the Materials Project", "solid ZrSi from the Materials Project"]}, "unpaired_electrons": {"+1": 0, "0": 1}, "capture_of_a_carrier": {"charge_before": 0, "captures": "hole", "zero_phonon_line_eV": 4.8, "relaxation_energy_eV": 0.84, "mean_phonon_energy_meV": 77, "huang_rhys_factor": 11.0, "classical_barrier_to_nonradiative_capture_eV": 4.67, "emission_peak_if_radiative_eV": 3.96, "emission_width_at_300_K_eV": 0.63}}, "ground_state": {"method": "r²SCAN", "program": "our DFT code", "energy_above_hull_meV_per_atom": 47, "magnetic_order": "none"}, "notes_on_the_results": {"notes": ["Aligned by the mean electrostatic potential, HSE06's valence-band top lies 0.76 eV below r²SCAN's, and its conduction-band bottom 0.37 eV above r²SCAN's, whose gap is 4.53 eV with the supercell's settings. Unless it is said below, a deep level stays put while those edges move, so its depth changes by that edge's shift.", "At the level (+1/0) the electron is localised on a single Zr (one with 1 F and 7 O neighbours). Its energy is taken from the orbital that it fills, in the distorted cell with that orbital empty, since r²SCAN would spread it out, and moves with the conduction-band bottom from r²SCAN to HSE06. It isn't known whether the defect can turn negative, since no starting structure put a second electron into the first one's distortion.", "At a charge of +1, it has 3 Zr at 2.15 to 2.28 Å and 4 O at 2.59 Å, where O had 3 Zr at 2.03 to 2.15 Å and 4 O at 2.61 to 2.67 Å. At a charge of 0 the defect has the localised electron. 83% of its orbital is on one Zr. The Zr's 7 bonds to O, of 2.11 to 2.29 Å, lengthen by between 0.04 and 0.11 Å, and its bond to F, of 2.28 Å, hardly changes.", "These energies put the crystal 47 meV per atom above its competing phases of other formulas, so it is taken as level with them, which narrows the chemical potentials' range or fixes them.", "At a charge of 0 the defect can capture a hole from the valence-band top, which frees 4.80 eV. The atoms then move, by 1.6 amu^½ Å in mass-weighted distance, and give 0.84 eV to phonons, so the emission peaks at 3.96 eV. Of that relaxation, 0.31 eV is the correction for the cell's size, mostly for the ions' polarisation beyond it. The motion and its forces are only those within the cell. By the forces that set off that motion, the phonons' mean energy is 77 meV, and so the Huang–Rhys factor is 11. That makes the band 0.60 eV wide at half its height in the cold, and 0.63 eV at 300 K. The two states' parabolas cross 4.7 eV up, which is the classical barrier to capture without light. Any error in HSE06's gap passes into these energies. Stiff modes rule the phonons' mean energy, so the Huang–Rhys factor is a lower bound. The hole is taken from its band's edge, though by this method it first traps itself in this crystal, by 0.48 eV, which would lower the zero-phonon line by as much. In our tests in GaN, this method's emission peaks were 0.15 to 0.9 eV too low.", "At a charge of −1 the extra electrons spread widely from each of the search's usual starting structures that settled in PBEsol, whose conduction band lies too low. So four distorted starting structures were relaxed again at a k-point where that band lies 0.12 eV higher. None gave a settled structure with those electrons localised in the gap. A DX centre isn't ruled out.", "By this method an electron also traps itself in the perfect crystal, by 0.57 eV, so no more than the rest of its depth binds it to the defect.", "F₂ and O₂ are taken as no richer than at 1000 K and 1 bar, and all else is at 0 K. With the Fermi level less than 3.71 eV above the valence-band top its energy is below zero, so it would form until it had pushed the Fermi level back.", "Only the nearest neighbours are listed, so longer bonds may be left out. HSE06 often makes so wide a gap too narrow, by a few tenths of an eV or, in the widest, by over 2 eV, so levels may lie further from one edge or both than is given, and one just inside the true gap may be missed. The edges' error also passes into the formation energies of charged states, and of those with a shallow or localised carrier."]}, "run_times": {"this_property": ["Our DFT code, r²SCAN single point (12 atoms, 75 k-points): 5 s on 4 vCPUs (Intel Xeon 6975P-C).", "Our DFT code, HSE06 single point with band energies (12 atoms, 75 k-points, bands at 4 k-points): 84 s on 16 vCPUs (AMD EPYC).", "Our DFT code, r²SCAN single point with band energies (12 atoms, 147 k-points, bands at 4 k-points): 6 s on 4 vCPUs (Intel Xeon 6975P-C).", "Our DFT code, r²SCAN DFPT Γ-point phonons, permittivity and Born charges with their ground state (12 atoms, 75 k-points, further k-points of its own for the field's response): 13 s on 16 vCPUs (AMD EPYC).", "pydefect, finite-size charge corrections, 14 runs: 2 to 6 s each on 4 vCPUs, summing to 45 s.", "Its runs, timed or not, include those on the perfect crystal, and any on an element, but not those behind its hull of competing phases."]}}